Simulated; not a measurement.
{"property": "capture of carriers at a defect's level", "host": "monoclinic ZrO₂", "formula": "ZrO2", "space_group": "P2_1/c", "defect": "Hg on a site of Zr", "symbol": "Hg_Zr", "level": "(+2/+1)", "series": ["Capture at the levels of Hg_Zr in monoclinic ZrO₂", "Capture at the (+2/+1) level of Hg_Zr in monoclinic ZrO₂, alone and with a neighbouring defect", "Capture at the (+2/+1) level of defects on a site of Zr in monoclinic ZrO₂", "Capture at the (+2/+1) level of Hg on a cation's site, in several hosts"], "method": "Every value is calculated by DFT, and not measured, in our plane-wave PAW DFT code. Each is under its method's name: the screened hybrid HSE06; DD-r²SCAN, which is r²SCAN with a share of 1/ε∞ = 0.206 of unscreened exact exchange; the middle-range hybrid HISS; or plain r²SCAN, whose gap is too narrow. The cell has 144 sites, on r²SCAN's lattice, with one mean-value k-point and smooth cutoffs centred on 510 eV (HSE06 and HISS) and 540 eV (DD-r²SCAN and r²SCAN). Each charge's start came from a search of many sites, shapes and spins in r²SCAN and HSE06. HSE06 relaxed those starts. To find two states that a downhill path joins, one charge's structure is then given the other charge and relaxed. Each method relaxed both states at those spins, and followed each along the line through the minima, with closed shells kept unpolarised. Lower electronic states were searched for at both minima's structures, and not at the other points. The points take a looser SCF tolerance than the default, which moved a test's energy by under 0.2 meV. Where the carrier leaves its orbital on the defect, the difference of the two curves is extended as a straight line. Levels have Kumagai and Oba's correction (Phys. Rev. B 89, 195205), and count from that method's own band edges. The ions beyond the cell are added, as a second vibration that a point charge displaces, to the relaxation energies, Huang–Rhys factors, light, barriers and cross-sections. Cross-sections follow Alkauskas, Yan and Van de Walle (Phys. Rev. B 90, 075202), on each method's anharmonic curves. All take HSE06's electron–phonon coupling with the bands within 26 meV of the edge, uncorrected for the cell's charge, and a point charge's Sommerfeld factor at HSE06's harmonic mean mass. That analysis is by our own code. There is no spin–orbit coupling, dispersion term, vibrational entropy or narrowing of the gap by vibrations.", "lab_check": {"result": "This kind missed most of the marks that were set before it was compared with measurements. Only its levels passed. The figures are HSE06's, mostly for Si, Ge and GaN, and no gate oxide or silicon nitride was checked.", "levels": "Passed in HSE06 and DD-r²SCAN, and missed in the other two. 55 of 57 were found, and missed by 0.13 eV on average (10% of the gap), and by up to 0.67. DD-r²SCAN's missed by 0.13, HISS's by 0.18 and r²SCAN's by 0.28. Differences within a host missed by 0.14 eV, which is 90% of their mean size, though those over 0.2 eV had the right sign in 93% of pairs. The only three in oxides (Ga₂O₃ and ZnO) were all about 0.4 eV too shallow (34 to 71% of their depth). HSE06's gaps of GaN and AlN are 8% too narrow, and the other hybrids' 5 to 16% too wide. Oxides' gaps may be further off.", "relaxation_energies": "Missed. 20 were too large by 0.17 eV on average (53% of the measured mean), as an offset and not a factor, and the other hybrids' were larger still. In GaN about 0.07 eV of that comes from how the measured ones are defined. Changes within a host were good to 28%, and those over 0.1 eV had the right sign in 96% of pairs. Ten phonon energies were 37% too low, largely as they leave out the ions beyond the cell.", "light": "Missed. All 16 energies were too low, by 0.45 eV on average (17%; DD-r²SCAN's missed by 12% and HISS's by 11%) and by up to 1.3 in ZnO, though changes over 0.2 eV within a host all had the right sign. Ten widths in GaN were within 11% on average, but their order was unreliable.", "cross_sections": "Missed badly. 30 of 44 got a value. The 16 that release under three times their relaxation energy were off by a median factor of 10, and by up to 10⁵. The other 14 were off by a median factor of about 6,000, and by up to 10¹⁰ or more, nearly all too low, as were all 7 at attractive centres.", "barriers": "Missed. The cross-sections' own had a value for only 11, which missed by 0.02 eV on average, or as much as their size. Of the 16 classical barriers on the curves, 8 were under 0.1 eV, and the rest were 0.12 to 2.3 eV. So a high barrier or a small cross-section here doesn't show that the real capture is slow."}, "known_error": "A random sample, of 69 levels of 25 defects, was repeated in HSE06 in a cell about twice as large, at one k-point. In gaps over 2 eV the levels moved by 0.3% of the gap on average, the relaxation energies by 1.5% of their mean and the barriers by 5% of theirs. In narrower gaps those were 1.3%, 7% and 27%, the last mostly in a few cases. Cross-sections typically moved under twofold, but at worst by over 10⁵ (in Ge). By the later, fuller set of those repeats, about one in nine distances between the minima, and one in seven Huang–Rhys factors, moved by 10% or more. Searching 26 crossings in all coordinates changed their barriers by about 20% of their mean, and lowered 5 by over 0.1 eV. In a small cell, VASP's HSE06 repeated 172 sums of the two relaxation energies to 0.3% of their mean in the wider gaps, and to 0.5% in the narrower. In one more it ended in another electronic state, and was 55% higher. A barrier that rests on an extended curve is rough. Searching 47 defects again, with three times the random moves, found a state that was over 0.1 eV lower at 5 of their 154 stable charges (3%), all in oxides.", "definitions": "Q is the mass-weighted distance along the straight line from the higher charge's minimum (x = 0) to the lower's (x = 1). A charge's relaxation energy is its energy at the other's structure above its own minimum. Its phonon energy is from the cell's curvature along Q about that minimum, and its Huang–Rhys factor counts the phonons in its relaxation. A barrier on the curves is the least classical energy at which the two states meet, with the carrier at its band's edge. Tunnelling or a crossing off the line can make a real activation energy far lower, and a repulsive centre's field adds to it. Marcus's is (released − λ)²/4λ, for the mean relaxation energy λ, where the two are within twofold. A capture is inverted if it releases more than the final charge's relaxation energy. Light's energies are vertical ones, between the level and that band's edge. They're given where they lie in the gap and both charges keep the carrier on the defect, and don't show that it glows. A width is at half height, for a Gaussian. It takes one vibration along the line for all those in the cell, and so is narrower than they would give wherever soft and stiff ones both take part. A cross-section is for direct capture by many phonons alone, into one final structure, and is the coefficient over √(3kT/m), with the density-of-states mass. It leaves out capture through excited or hydrogen-like states, other vibrations, Auger capture and light, so a real one can be far larger. The carrier is taken to be in its band, though many oxides trap holes by themselves. A host's atom between the sites, with an empty site beside it, has sometimes just swung aside by about 1 Å, with its bonds whole. A small v is a vacancy.", "notes_with_values_in_HSE06_unless_they_name_another_method": ["In this host HSE06 traps a hole with no defect, about 0.18 eV from its band's edge. So a defect binds one only by as much as its level is deeper than that.", "Some of these results are doubtful; see the notes after them."], "band_gap_eV": {"HSE06": 5.29, "DD-r²SCAN": 6.01, "HISS": 6.14, "r²SCAN": 4.15}, "level_above_valence_band_eV": {"HSE06": 0.63, "DD-r²SCAN": 0.9, "HISS": 0.98, "r²SCAN": 0.11}, "distance_between_the_minima_u½Å": {"HSE06": 2.88, "DD-r²SCAN": 2.95, "HISS": 3.02, "r²SCAN": 2.49}, "longest_move_of_an_atom_Å": {"HSE06": 0.17, "DD-r²SCAN": 0.17, "HISS": 0.18, "r²SCAN": 0.14}, "part_of_each_relaxation_energy_from_ions_beyond_the_cell_eV": 0.27, "states": [{"charge": 2, "net_spin_μB": 0, "structure_in_HSE06": "One O lies between the sites, with 1 O at 1.44 Å and 2 Zr at 2.12 to 2.32 Å. One Hg lies 0.30 Å from a 7-fold site of Zr, with 5 O at 1.98 to 2.51 Å. A 3-fold site of O is empty, 1.00 Å from the O and 1.89 Å from the Hg. Those two atoms are 2.79 Å apart.", "relaxation_energy_eV": {"HSE06": 0.95, "DD-r²SCAN": 0.99, "HISS": 1.16, "r²SCAN": 0.65}, "phonon_energy_meV": {"HSE06": 30, "DD-r²SCAN": 30, "HISS": 33, "r²SCAN": 28}, "Huang_Rhys_factor": {"HSE06": 26.0, "DD-r²SCAN": 27.0, "HISS": 30.0, "r²SCAN": 17.0}}, {"charge": 1, "net_spin_μB": 1, "structure_in_HSE06": "One Hg lies on a 7-fold site of Zr, with 6 O at 2.08 to 2.59 Å. Of the host's other atoms, these have drawn together: O–O from 2.80 to 1.45 Å.", "relaxation_energy_eV": {"HSE06": 1.14, "DD-r²SCAN": 1.17, "HISS": 1.31, "r²SCAN": 0.91}, "phonon_energy_meV": {"HSE06": 27, "DD-r²SCAN": 27, "HISS": 28, "r²SCAN": 27}, "Huang_Rhys_factor": {"HSE06": 35.0, "DD-r²SCAN": 37.0, "HISS": 40.0, "r²SCAN": 27.0}}], "electron_capture": {"reaction": "Hg_Zr(+2) + e⁻ → Hg_Zr(+1)", "centre": "attractive", "energy_released_eV": {"HSE06": 4.66, "DD-r²SCAN": 5.11, "HISS": 5.15, "r²SCAN": 4.04}, "barrier_rests_on_an_extended_curve_in": "r²SCAN", "barrier_on_the_curves_eV": {"HSE06": "over 2.5", "DD-r²SCAN": "over 2.5", "HISS": "over 2.5"}, "Marcus's_barrier_eV": {"HSE06": "over 2.5", "DD-r²SCAN": "over 2.5", "HISS": "over 2.5", "r²SCAN": "over 2.5"}, "emitted_light_eV": {"HSE06": 3.52, "DD-r²SCAN": 3.94, "HISS": 3.84, "r²SCAN": 3.13}, "its_width_at_0_K_eV": {"HSE06": 0.54, "DD-r²SCAN": 0.55, "HISS": 0.58, "r²SCAN": 0.51}, "doubts_on_the_cross_section": "In HSE06 the capture releases over three times its relaxation energy, where one vibration gives far too little, and other routes usually take over. An attractive centre often captures much faster through its hydrogen-like states.", "direct_multiphonon_cross_section_at_300_K_cm²": {"HSE06": "under 1e-24", "DD-r²SCAN": "under 1e-24", "HISS": "under 1e-24", "r²SCAN": "under 1e-24"}, "in_HSE06": {"coupling_eV_per_u½Å": 0.0058, "coupling_taken_at": "Hg_Zr(+1)", "Sommerfeld_factor_at_300_K": 19.0}}, "hole_capture": {"reaction": "Hg_Zr(+1) + h⁺ → Hg_Zr(+2)", "centre": "repulsive", "energy_released_eV": {"HSE06": 0.63, "DD-r²SCAN": 0.9, "HISS": 0.98, "r²SCAN": 0.11}, "barrier_on_the_curves_eV": {"HSE06": 0.03, "DD-r²SCAN": 0.0, "HISS": 0.01}, "Marcus's_barrier_eV": {"HSE06": 0.04, "DD-r²SCAN": 0.01, "HISS": 0.01, "r²SCAN": 0.14}, "absorbed_light_that_frees_the_carrier_eV": {"HSE06": 1.77, "DD-r²SCAN": 2.08, "HISS": 2.3, "r²SCAN": 1.02}, "direct_multiphonon_cross_section_at_300_K_cm²": {"HSE06": 4.3e-18, "DD-r²SCAN": 1.5e-17, "HISS": 1.1e-17, "r²SCAN": 4.8e-20}, "its_range_among_the_hybrids_in_decades": 0.5, "in_HSE06": {"coupling_eV_per_u½Å": 0.011, "coupling_taken_at": "Hg_Zr(+2)", "Sommerfeld_factor_at_300_K": 0.0033, "coefficient_at_300_K_cm³_per_s": 2.8e-11, "cross_section_cm²": {"150 K": 6.9e-19, "450 K": 9.9e-18}, "its_activation_energy_near_300_K_eV": 0.06}}, "agreement_between_methods": {"the_level_lies": {"in the gap's lower half": "HSE06, DD-r²SCAN, HISS and r²SCAN"}, "the_lower_barrier_on_the_curves_is": {"the hole's": "HSE06, DD-r²SCAN, HISS and r²SCAN"}, "the_electron's_capture_is": {"inverted": "HSE06, DD-r²SCAN, HISS and r²SCAN"}, "the_hole's_capture_is": {"not inverted": "HSE06, DD-r²SCAN, HISS and r²SCAN"}, "range_of_λ_among_the_hybrids_as_percent_of_its_mean": 17}, "atoms_in_HSE06": {"orbital_that_takes_the_carrier": "By Löwdin's projections at x = 0.5 and one k-point, which can make like atoms differ, it has 21% on Hg1 (mostly d), 19% on O4 (mostly p), 17% on O3 (mostly p), 13% on O5 (mostly p) and 11% on O6 (mostly p), and 3% on the half of the atoms that is furthest from the defect.", "bonds_and_near_distances_that_change_most_Å_from_+2_to_+1": ["O5–Hg1 2.036 → 2.228", "O6–Hg1 2.048 → 2.235", "O3–O4 2.77 → 2.92", "O7–Hg1 2.512 → 2.381", "O4–Hg1 1.995 → 2.105", "Zr3–O5 2.380 → 2.276", "O3–Hg1 1.975 → 2.076"], "columns": "atom | place at x = 0, in Å from the defect's middle | move to x = 1, in Å | moments at x = 0 and 1, in μB | Bader charges likewise", "nearest_atoms": ["Hg1 | 0.41 0.46 1.43 | 0.03 0.03 0.15 | 0.00 0.23 | 1.54 1.33", "O1 | -0.17 -0.23 -1.21 | 0.01 0.01 0.01 | 0.00 0.00 | -0.72 -0.71", "O2 | -0.07 -0.78 -2.54 | 0.00 0.01 0.01 | 0.00 0.00 | -0.75 -0.76", "O3 | -1.30 1.43 1.31 | -0.06 0.04 -0.03 | 0.00 0.21 | -1.07 -1.14", "O4 | -0.57 -1.06 2.27 | -0.06 -0.09 0.08 | 0.00 0.25 | -1.07 -1.13", "O5 | 1.49 1.92 0.50 | 0.13 0.10 -0.04 | 0.00 0.11 | -1.16 -1.27", "O6 | 1.94 -0.71 0.71 | 0.10 -0.05 -0.09 | 0.00 0.08 | -1.18 -1.29", "Zr1 | 1.04 -1.95 -0.94 | 0.03 0.03 0.01 | 0.00 0.00 | 2.70 2.70", "Zr2 | -2.11 0.90 -0.64 | 0.02 0.01 0.02 | 0.00 0.00 | 2.72 2.72", "O7 | 1.26 1.99 3.23 | 0.01 0.02 -0.01 | 0.00 -0.01 | -1.34 -1.33", "O8 | -2.72 -0.63 -1.94 | 0.00 0.00 0.01 | 0.00 0.00 | -1.37 -1.37", "O9 | -0.82 2.38 -1.23 | 0.01 0.01 0.00 | 0.00 0.00 | -1.33 -1.33", "O10 | -0.76 -2.86 -1.25 | 0.00 0.01 0.02 | 0.00 0.00 | -1.34 -1.35", "O11 | 1.76 -0.74 3.49 | -0.02 0.02 -0.03 | 0.00 0.01 | -1.34 -1.34", "Zr3 | 2.74 3.02 2.20 | 0.01 0.00 -0.05 | 0.00 0.00 | 2.74 2.74"]}, "curves_in_HSE06": {"columns": "x | Q in u½Å | the cell's energy in eV above its own minimum, of Hg_Zr(+2) | of Hg_Zr(+1). Brackets mark a point that the curve leaves out, as one charge's electrons are changing their state there or before it, and a dash one that wasn't obtained.", "points": ["-1.45 | -4.18 | 2.629 | 6.544", "-1.11 | -3.19 | 1.427 | 4.627", "-0.77 | -2.20 | 0.629 | 3.073", "-0.41 | -1.19 | 0.170 | 1.865", "0.00 | 0.00 | 0.000 | 0.868", "0.25 | 0.72 | 0.053 | 0.468", "0.50 | 1.44 | 0.198 | 0.199", "0.75 | 2.16 | 0.415 | 0.048", "1.00 | 2.88 | 0.681 | 0.000", "1.42 | 4.10 | 1.173 | 0.121", "1.96 | 5.64 | (1.696) | 0.562", "2.57 | 7.39 | – | 1.392", "3.17 | 9.13 | – | 2.583"]}, "host_crystal": {"primitive_cell_Å": ["5.1534 0.0000 -0.0098", "0.0000 5.2249 0.0000", "-0.8617 0.0000 5.2606"], "supercell_matrix": [[-1, -2, -1], [1, -2, 1], [-2, 1, 1]], "nearest_image_Å": 12.5, "means_over_directions_in_r²SCAN": {"optical_permittivity": 4.86, "static_permittivity": 20.1, "mean_longitudinal_optical_phonon_meV": 87}, "masses_of_one_band_and_valley_in_HSE06": {"electron": {"density_of_states": 3.1, "harmonic_mean": 1.4}, "hole": {"density_of_states": 3.3, "harmonic_mean": 2.6}}}, "notes_on_the_results": {"notes_with_values_in_HSE06_unless_they_name_another_method": ["With no defect, this host traps two holes in HSE06 as an O–O bond, and this level is little deeper than that, if at all. "]}, "run_times": ["HSE06 relaxation and search for lower electronic states in our DFT code, 3 runs (144 atoms): 22 to 26 s each on one H200.", "HSE06 in our DFT code: both charges' relaxations, the points of both curves, and the searches for lower electronic states (144 atoms): 223 s on one H200.", "HSE06 relaxation of the perfect supercell, and band edges in the primitive cell, in our DFT code (144 atoms): 16 s on one H200.", "HSE06 electron–phonon couplings with the band edges in our DFT code (144 atoms): 111 s on one H200.", "DD-r²SCAN in our DFT code: both charges' relaxations, the points of both curves, and the searches for lower electronic states (144 atoms): 262 s on one H200.", "DD-r²SCAN relaxation of the perfect supercell, and band edges in the primitive cell, in our DFT code (144 atoms): 24 s on one H200.", "HISS in our DFT code: both charges' relaxations, the points of both curves, and the searches for lower electronic states (144 atoms): 352 s on one H200.", "HISS relaxation of the perfect supercell, and band edges in the primitive cell, in our DFT code (144 atoms): 33 s on one H200.", "r²SCAN in our DFT code: both charges' relaxations, the points of both curves, and the searches for lower electronic states (144 atoms): 1,331 s on 32 vCPUs (Intel Xeon).", "r²SCAN relaxation of the perfect supercell, and band edges in the primitive cell, in our DFT code (144 atoms): 12 s on 32 vCPUs (AMD EPYC)."]}